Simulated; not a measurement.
{"film": "amorphous In–Sn oxide (In:Sn = 5:1)", "defect": "an oxygen vacancy", "series": "Oxygen vacancies in amorphous In–Sn oxide (In:Sn = 5:1), from site to site", "method": "Plane-wave PAW DFT in our DFT code, at the one k-point (¼, ¼, ¼) and at the film's own fixed lattice. r²SCAN found the structures, with the middle of a smooth cutoff at 330 eV in the searches and then at 540 eV. HSE06, DD-PBE0 and HISS are single points at those structures, at 510 eV. DD-PBE0 has 1/ε∞ = 0.242 of exact exchange, by the film's calculated ε∞, and HISS is a double range-separated hybrid. An even number of electrons was relaxed without spin, and then tested for a lower magnetic state in r²SCAN, but in the hybrids only at saddles with a narrow gap. \"HSE06, relaxed\" is no single point, but has each structure converged again in HSE06. At each charge DFT relaxed starting structures about the site, and for a full shell that stayed there a learned potential proposed more. The lowest form at the site was taken, which needn't be the lowest in the cell. Where hops were searched, it then settled, step by step, into any lower minimum that it reaches with its electrons kept, either over less than 0.2 eV or, if that minimum is no hop away, by a way no higher than its lowest hop. Values are for the settled form unless they say otherwise. A vacancy lies at that O site of the perfect film which is left over when all O are matched to those by the least movement, so it can move while trapped electrons stay on some of the same metals. An ionised one often settles at another site, and its main level then includes that move. Annealing, which wasn't done, would let an ionised one find lower sites and the glass close up further about it, and so raise its levels. Where no other start held two electrons, some moved metals or an O by 1 to 3 Å to make room for them, and how fast such a form arises is unknown. A formation energy has the Fermi level at the conduction edge, counts O from ½O₂ and H from ½H₂ at rest, and has Kumagai and Oba's correction for a charge's images. A level (q/q′) is the Fermi level at which those charges tie. Levels are counted from the same method's conduction edge in the perfect cell, with its atoms at rest, so a negative one is in the gap and a positive one in the band. That edge is at Γ, from a 2×2×2 mesh. Electrons that spread over more than a quarter of the atoms are the band's, and give no value. Atoms' shares and charges, lengths and harmonic wavenumbers are r²SCAN's. A free energy adds the ideal gas and three modes for each atom that comes or goes, and no other change in the film's vibrations or edges. To see whether the glass itself had relaxed, each full shell's form was undone, with any missing O put back in the best of up to 25 holes. A form one hop away wasn't, and may include such a gain. It's the end of one of the lowest few hops, and others may end lower. A metal counts as bonded to O and to H within 2.65 and 2.45 Å for In and 2.6 and 2.35 Å for Sn. A bond to O is broken or made if it passes that by 0.15 Å on both sides. Coordinates are in Å from the O, the vacant site, the H or the middle of two H.", "film's_making": "The film is modelled by 6 cubic and periodic cells of 155 atoms, with no surface and no hydrogen of their own. They're fully oxidised (In at +3, Sn at +4), so no cation dopes them, and they have no carriers. A learned potential cooled each from a melt, at 30 K/ps from 1,900 to 700 K, at no pressure. Its cations began mixed at random, and cells so small can't show whether they would separate. 3 more of this film's cells were dropped for beginning to crystallise. r²SCAN relaxed the cells to zero pressure, though a cube keeps a shear stress, mostly of 1 to 2 GPa, and aged them: it put a vacancy (neutral, and +2) or a proton at each O, or a hydride beside each metal atom, relaxed, undid that and relaxed again, and kept forms that were over 0.04 eV lower with no O–O or metal–metal bond. A wider search can still find lower ones. A sputtered or ALD film isn't made so, and its structure may differ.", "known_errors": "A random sample of defects was repeated, across some tens of amorphous oxides of In or Sn with various other cations. At the same structures, 34 r²SCAN levels differed in VASP by 0.03 eV, and 70 formation energies by 0.05 (root mean squares; 2 and 4% of the gap). From each method's conduction edge, 136 levels lay on average 0.53 eV higher in r²SCAN than in the RPA with G₀W₀'s edge, and 0.38 higher in HSE06 (20 and 14% of G₀W₀'s gap). DD-PBE0's and HISS's differed from the RPA's by 2 and 4% of it (root mean squares), though their gaps are 19 and 23% wider. None of those was a one-electron level, or that of a hydroxyl's own search. The following tests are of the same methods in amorphous In–Ga–Zn oxides, and not in this film. At 34 sites r²SCAN's search was repeated with twice the effort and another seed. Of their 60 forms, 49 kept their energy within 0.05 eV. Seven came out lower, by up to 0.4 eV (about 30% of r²SCAN's gap), and four higher, by up to 0.75. Forms in five compositions were relaxed again in cells eight times as large, in r²SCAN at the lower cutoff and with no new search. Some bare vacancies then gave their electrons to the band, and fell by 0.4 to 1.5 eV (30% of r²SCAN's gap or more), so the small cell can hold forms that a film wouldn't. They were all three neutral ones whose filled level lay within 0.3 eV of the conduction edge, three of 13 from there to 0.7, and seven of nine at +1 within 0.6, but none of 13 deeper forms. With electrons kept at the defect, 39 levels moved by 0.05 eV (root mean square; 4% of that gap), and 81 formation energies by 0.06, but 20 others, in which more than five atoms move over 0.5 Å, by 0.18 (15%). Where the ionised vacancy barely stays at its site, how far it settles depends on the search. ", "lab_check": "Nothing that this method gives for defects in this film has been checked against measurements. Against six measured amorphous oxides with Sn or Mg, HSE06's gaps were on average 31% too narrow, and HISS's and DD-PBE0's 12 and 15% off (root mean squares). What follows is of the same method in oxides of In, Ga and Zn alone. We found no measured thermodynamic level or formation energy of this defect in an amorphous film, so those and their trends with composition are unchecked. In crystalline ZnO, each method makes the vacancy deep, with no stable +1 charge, as is observed. Its filled level's depth there was 32% (1.0 eV) less than its absorption peak's energy in HSE06, which misses our bar of 0.8 eV, and 9 to 11% less in DD-PBE0 and HISS. With no bar set, 53 neutral vacancies' filled levels in amorphous InGaZnO₄ were compared with the mean optical depths of states in two sorts of transistor, which were put down to vacancies only by comparison with DFT. On average HSE06's were 17 and 31% too shallow, DD-PBE0's 36 and 13% too deep, and HISS's within 15%. HSE06's gap of amorphous InGaZnO₄ is 21% under measured ones, and DD-PBE0's and HISS's are 8 to 9% over.", "cell": {"atoms": "In50 Sn10 O95", "side_Å": 12.59, "film's_density_g/cm³": 6.92}, "site": "cell 2, site 76 (In2Sn2), an O that was chosen at random, apart from its cell's others", "that_O_in_the_perfect_film": {"its_metals_(and_how_many_O_each_has)": "In at 2.12 Å (5 O), Sn at 2.12 Å (6 O), In at 2.23 Å (6 O), Sn at 2.32 Å (6 O)", "Bader_charge_e": -1.29, "electron's_potential_energy_over_the_mean_at_O_eV": -0.83, "atoms_within_3.5_Å_xyz": "O 0.00 0.00 0.00; In -1.67 -0.78 1.04; Sn -0.23 -0.60 -2.02; In -0.21 2.22 -0.19; Sn 2.28 0.02 0.44; O -0.54 1.46 -2.20; O 1.93 1.89 -0.40; O 1.80 -0.36 -2.17; O -0.07 -2.51 -1.40; O 1.69 -0.22 2.37; O -2.59 -0.31 -1.47; O -1.24 0.16 2.93; O 2.56 -2.00 0.47; O 0.21 2.87 1.73; O -1.05 -2.52 1.98; O -3.19 0.87 1.12"}, "cell's_gap_eV": {"r²SCAN": 0.84, "HSE06": 1.75, "DD-PBE0": 2.36, "HISS": 2.68, "HSE06, relaxed": 1.82}, "calculated_static_permittivity_in_the_correction": 17.0, "charges": [{"charge": "+2", "starting_structures": "29, of which 5 went to another place or bonding", "has_settled_at_another_O_site": {"its_metals_(and_how_many_O_each_has)": "In at 2.11 Å (6 O), In at 2.15 Å (6 O), In at 2.20 Å (6 O), Sn at 2.21 Å (6 O)", "Bader_charge_e": -1.29, "electron's_potential_energy_over_the_mean_at_O_eV": 0.22}, "from_the_chosen_site_Å": 4.17, "film's_change": {"furthest_move": "O by 2.78 Å", "move_over_0.5_Å": "3 O", "bonds_broken": "5 In–O", "bonds_made": "6 In–O and 1 Sn–O"}, "atoms_within_3.5_Å_xyz": "In -0.99 1.86 -0.08; O -1.66 -1.40 0.76; O 0.41 -1.13 -1.98; O -1.61 0.53 -1.68; Sn -1.52 -1.52 -1.26; O 0.88 -2.35 0.63; In 2.05 0.47 -1.60; O 0.77 2.17 -1.30; In -0.40 -0.47 2.58; O -1.43 1.27 1.93; O 1.59 -0.08 2.42; O 0.62 2.55 1.25; O 2.95 -1.22 -0.86; In 1.58 -2.82 -1.27", "formation_energy_eV": {"r²SCAN": 1.02, "HSE06": 0.99, "DD-PBE0": 1.55, "HISS": 2.0, "HSE06, relaxed": 1.09}, "of_which_the_images'_correction_in_r²SCAN_eV": 0.31, "a_lower_form_one_hop_away": {"hop": "the vacancy moves", "barrier_in_r²SCAN_eV": 0.39, "formation_energy_eV": {"r²SCAN": 0.75, "HSE06": 0.83, "DD-PBE0": 1.38, "HISS": 2.03, "HSE06, relaxed": 0.91}}, "formation_energy_at_the_chosen_site,_before_it_settles_eV": {"r²SCAN": 3.5, "HSE06": 3.36, "DD-PBE0": 3.93, "HISS": 4.38, "HSE06, relaxed": 3.43}}, {"charge": "+1", "starting_structures": "6, of which 1 gave electrons to the conduction band", "trapped_electrons": {"of_the_highest_filled_level": "In with 3 O has 28% (and gains 0.46 e), In with 5 O has 8% (and gains 0.15 e)", "closest_of_those_metals": "In–In at 3.16 Å, against 3.55 in the perfect film"}, "film's_change": {"furthest_move": "O by 1.75 Å", "move_over_0.5_Å": "7 O, 3 In and 2 Sn", "bonds_broken": "10 In–O and 2 Sn–O", "bonds_made": "8 In–O and 2 Sn–O"}, "trapped_electrons'_Kohn–Sham_level_eV": {"r²SCAN": -0.29, "HSE06": -0.77, "DD-PBE0": -1.36, "HISS": -1.38, "HSE06, relaxed": -0.87}, "formation_energy_eV": {"r²SCAN": 2.73, "HSE06": 2.93, "DD-PBE0": 3.2, "HISS": 3.92, "HSE06, relaxed": 3.03}, "of_which_the_images'_correction_in_r²SCAN_eV": 0.03}, {"charge": "0", "starting_structures": "35", "trapped_electrons": {"of_the_highest_filled_level": "In with 3 O has 26% (and gains 0.75 e), In with 5 O has 11% (and gains 0.31 e)", "closest_of_those_metals": "In–In at 2.84 Å, against 3.55 in the perfect film"}, "film's_change": {"furthest_move": "O by 1.74 Å", "move_over_0.5_Å": "8 O, 3 In and 2 Sn", "bonds_broken": "11 In–O and 2 Sn–O", "bonds_made": "8 In–O and 2 Sn–O"}, "atoms_within_3.5_Å_xyz": "In -0.89 -0.55 1.04; In -0.31 2.02 -0.01; O 1.32 -0.53 1.65; O -0.52 1.27 -2.13; Sn 2.58 0.09 0.16; O 1.79 1.91 -0.21; O 2.05 -0.24 -1.79; Sn 0.32 -0.56 -2.70; O 0.17 -2.29 -1.61; O -2.87 -0.27 -1.37; O -1.14 -2.39 2.00; O -1.20 0.23 3.09; O 0.08 2.96 1.85", "trapped_electrons'_Kohn–Sham_level_eV": {"r²SCAN": -0.12, "HSE06": -0.58, "DD-PBE0": -1.16, "HISS": -1.05, "HSE06, relaxed": -0.79}, "formation_energy_eV": {"r²SCAN": 2.87, "HSE06": 2.84, "DD-PBE0": 2.83, "HISS": 3.44, "HSE06, relaxed": 2.87}}], "level_(+2/0)_from_the_conduction_edge_eV": {"r²SCAN": 0.92, "HSE06": 0.93, "DD-PBE0": 0.64, "HISS": 0.72, "HSE06, relaxed": 0.89}, "that_level_with_the_lower_forms_one_hop_away_eV": {"r²SCAN": 1.06, "HSE06": 1.01, "DD-PBE0": 0.73, "HISS": 0.71, "HSE06, relaxed": 0.98}, "stable_charge_at_the_conduction_edge,_before_any_hop": {"r²SCAN": "+2", "HSE06": "+2", "DD-PBE0": "+2", "HISS": "+2", "HSE06, relaxed": "+2"}, "those_methods_agree_on_it": true, "levels_with_every_charge_at_the_chosen_site_eV": {"(+2/0)": {"r²SCAN": -0.32, "HSE06": -0.26, "DD-PBE0": -0.55, "HISS": -0.47, "HSE06, relaxed": -0.28}, "(+2/+1)": {"r²SCAN": -0.77, "HSE06": -0.43, "DD-PBE0": -0.73, "HISS": -0.45, "HSE06, relaxed": -0.41}, "(+1/0)": {"r²SCAN": 0.14, "HSE06": -0.09, "DD-PBE0": -0.36, "HISS": -0.48, "HSE06, relaxed": -0.15}}, "correlation_energy_U_there,_the_second_electron's_level_less_the_first's_eV": {"r²SCAN": 0.9, "HSE06": 0.34, "DD-PBE0": 0.37, "HISS": -0.03, "HSE06, relaxed": 0.25}, "notes": ["At charge +1, in r²SCAN, the highest filled level lies over the conduction edge or within 0.6 eV of it, so in a larger cell the band may take its electrons.", "At charge 0, in r²SCAN, the highest filled level lies over the conduction edge or within 0.3 eV of it, so in a larger cell the band may take its electrons.", "At charge 0, the film doesn't go back once the defect is undone, but in r²SCAN stays 0.44 eV over where it began."], "note_on_the_runs": "A run of rough relaxations has up to four, with the time of all and the steps of the longest.", "run_times": ["rough r²SCAN relaxations of a search, in our DFT code, 46 runs (154 to 155 atoms): 47 to 1,943 s each on 4 vCPUs (AMD EPYC, AMD EPYC 9755, Intel Xeon).", "relaxations with a learned potential, and not DFT, 2 runs (154 atoms): 6 to 8 s each on one shared H100.", "r²SCAN relaxation and single point, in our DFT code, 7 runs (154 to 155 atoms): 148 to 330 s each on 8 vCPUs (AMD EPYC, AMD EPYC 9755).", "single points in HSE06, DD-PBE0, HISS, with the search for lower states, in our DFT code, 5 runs (154 to 155 atoms): 36 to 110 s each on one H100.", "HSE06 relaxation and single point, in our DFT code, 5 runs (154 to 155 atoms): 20 to 44 s each on one H100.", "the molecule O₂ in each method, in our DFT code (2 atoms): 290 s on 8 vCPUs (AMD EPYC).", "r²SCAN force constants by finite differences, in our DFT code (155 atoms): 134 s on 8 vCPUs (AMD EPYC).", "single points in r²SCAN, HSE06, DD-PBE0, HISS, with the search for lower states, in our DFT code (155 atoms): 3,562 s on 32 vCPUs (AMD EPYC 9755).", "single points in HSE06, with the search for lower states, in our DFT code (155 atoms): 1,175 s on 32 vCPUs (AMD EPYC 9755)."]}